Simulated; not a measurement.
{"formula": "Cu2Si", "space_group": "Cmcm", "property": "plasma frequency and Fermi velocity", "method": {"name": "r²SCAN", "program": "The DFT code and BoltzTraP2 26.3.1", "known_error": "In our tests on 28 metals, its plasma frequencies missed the measured ones by 13% in the median and were mostly too high, most of all in the magnets Fe and FeSn, at 1.7 and 2.6 times the measured."}, "notes": ["BoltzTraP2 interpolated the bands from 3245 irreducible k-points. The sums over the Fermi surface are at 300 K, without spin–orbit coupling. The plasma frequency is Drude's, unscreened. All electrons are taken to have one mean free path λ, which isn't calculated. Correlations that make electrons heavier are left out."], "structure": {"cell": {"a": 7.495, "b": 4.34, "c": 4.389}, "sites": [["Cu", "8g", 0.1659, 0.1825, 0.25], ["Si", "4c", 0, 0.68, 0.25]], "relaxed_in": "r²SCAN", "starting_structure": "a calculated one from the Alexandria database"}, "values": {"plasma_frequency_eV": 5.37, "rms_fermi_velocity_1e5_m_per_s": 8.89, "resistivity_times_mean_free_path_1e-16_ohm_m2": 16.0, "lowest_plasma_frequency_eV": 4.15, "highest_plasma_frequency_eV": 7.08, "resistivity_times_mean_free_path_along_best_axis_1e-16_ohm_m2": 9.74, "resistivity_times_mean_free_path_along_worst_axis_1e-16_ohm_m2": 25.7}, "ground_state": {"method": "r²SCAN", "program": "dft", "energy_above_hull_meV_per_atom": 89, "magnetic_order": "none"}, "notes_on_the_results": {"notes": ["The plasma frequency is 7.08 eV along c, 4.37 along a and 4.15 along b, with a root mean square of 5.37. On their own k-mesh, these sums have 0.17 states per eV and atom at the Fermi level.", "The resistivity times λ is 9.74 × 10⁻¹⁶ Ω m² along c, 21.9 along a and 25.7 along b, with a harmonic mean of 16.0."]}, "run_times": {"this_property": ["r²SCAN single point with band energies, 4 runs (6 atoms, 9×9×9 k-mesh): from 26 s (bands at 179 k-points) to 32 s (bands at 320 k-points) on 4 vCPUs (Intel Xeon), summing to 2.0 min.", "r²SCAN single point with band energies, 5 runs (6 atoms, 9×9×9 k-mesh): from 7 s (bands at 440 k-points) to 14 s (bands at 1,082 k-points) on 16 vCPUs (Intel Xeon), summing to 53 s.", "BoltzTraP2, band interpolation and Boltzmann transport, 3 runs (6 atoms, 6 bands): from 10 s (440 irreducible k-points) to 15 s (1,205 irreducible k-points) on 4 vCPUs (Intel Xeon), summing to 36 s.", "BoltzTraP2, band interpolation and Boltzmann transport (6 atoms, 6 bands, 3,245 irreducible k-points): 49 s on 32 vCPUs (AMD EPYC).", "Together these used 51 vCPU-minutes."]}}